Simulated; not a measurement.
{"property": "core-level binding energies and their shifts (XPS)", "surface": "amorphous InGaZnO₄ with 6.9 OH per nm²", "species": "What this step leaves on the surface.", "step": "Co-reactant's ligand exchange, on amorphous InGaZnO₄ with 6.9 OH per nm²: first Si(OEt)₄ binds at O–H and loses OEt as EtOH; and in this step H₂O replaces the grafted group's OEt with OH, releasing EtOH", "equation": "O–Si(OEt)₃* + H₂O → O–Si(OH)(OEt)₂* + EtOH", "notation": "A star marks what is bound to the surface. The atoms before a grafted atom count the surface's hydrogens that its ligands have taken, and it may be bonded to more. OEt is ethoxo.", "molecules": ["Si(OEt)₄, tetraethoxysilane (TEOS)", "H₂O, water", "EtOH, ethanol"], "structure_from": "r²SCAN+rVV10 in our DFT code relaxed it, after a search with a learned potential. In that functional the step's energy is +0.08 eV, where a negative one is downhill. That doesn't show that the step occurs, and the product may have lower forms.", "series": ["Core levels after a step on several surfaces: first Si(OEt)₄ binds at X–H and loses OEt as EtOH; and in this step H₂O replaces the grafted group's OEt with OH, releasing EtOH, changing the surface", "Core levels after a step on amorphous InGaZnO₄ with 6.9 OH per nm²: first SiL₄ binds at O–H and loses L as HL; and in this step H₂O replaces the grafted group's L with OH, releasing HL, changing the ligand L"], "slab": "The slab was cut from a glass that the learned potential PET-MAD-S 1.6 quenched from the melt, and that r²SCAN+rVV10 relaxed to zero stress. Its lower part is held, and carries three split water molecules. That potential placed the water, and annealed the slab, and r²SCAN+rVV10 then chose among several forms. Here its cell has 58 O, 12 Zn, 12 In, 12 Ga, 24 H, Si and 4 C in all, on 1.16 nm², which makes 0.86 of the added species per nm². This is one patch of 1.2 nm² of one glass, whose sites differ from each other and from other patches'. The clean face is metastable, as a rearranged form of a slab of 105 atoms lies about 0.4 eV lower in r²SCAN+rVV10.", "definition": "A binding energy is the energy that takes one electron out of that atom's core shell, with the other electrons relaxed and the nuclei held, as in the main line of an X-ray photoelectron spectrum (XPS). It counts from the clean face's vacuum level, with the substrate's own lines held where they are on the clean face, as spectra are aligned in practice. A measured spectrum counts from the sample's Fermi level, and so lies several eV lower, so it's the distances between the lines here, the substrate's included, that compare with one. A shift is this line less the other, so that a positive one is a higher binding energy. Its initial-state part is the change in the depth of the shell's Kohn–Sham level without a hole, and its final-state part is the rest, which is negative where the hole is better screened. Satellites, multiplets and vibrations are left out.", "method": "Plane-wave PAW DFT in VASP 6.6.1, in r²SCAN, HSE06 and PBEsol, all on that one structure, with a cutoff of 450 eV, real-space projectors, Gaussian smearing of 0.05 eV, the Γ point, and the Coulomb kernel cut off across the vacuum. The PAW files are O, Zn, In_d, Ga_d, H, Si_GW and C. Each energy is the difference of two self-consistent total energies, with and without the hole (ΔSCF). The hole is spherical and has no spin, and the rest of the core is frozen. The runs have no spin. The electron leaves the slab. Our own classical correction turns the thin slab, with a hole in every cell, into a thick solid with one hole. It treats the hole as a charge in a layered dielectric (after Komsa and Pasquarello, Phys. Rev. Lett. 110, 095505, 2013), whose permittivity is the slab's own answer to a field in r²SCAN. With a hole the bands' fillings are held, with few or no empty bands, so VASP's warnings of too few bands and of their order are expected. The energy is minimised until a step gains under 3 meV, or for at most 16 steps (twice, if those still gain over 30), in PBEsol from the ground state's orbitals, and then in each other functional from the last one's. That aims at the state which grows out of the ground state, though where the hole pulls an empty level down, electrons can drift into it. Charges are Bader's, from critic2, and count the hole's own. They're only a rough guide to a shift, since a hole makes its atom's basin swell, and the border between two atoms of one element moves easily. So a species' gain of Bader electrons overstates what the hole draws from the slab, most of all where its atom is bonded to the surface. A bond here is a distance within about 0.4 Å of the sum of two covalent radii. For H that is 0.3 Å, so a line's fragment may be named without an H that bridges to the surface.", "scale": "The calculation gives only differences, so each functional is made to match one measured line of each element, which no shift depends on: Si 2p3/2 at 107.1 eV in SiH4 gas (our estimate from the 107.3 eV that Ozaki et al., 2016 give for Si 2p, which we take for the doublet's centre); O 1s at 539.9 eV in H2O gas (as given by Ozaki et al., 2016); C 1s at 290.84 eV in CH4 gas (as given by Wang and Chong, 2025); Zn 2p3/2 at 1021.8 eV from the Fermi level in zinc (as given by the X-Ray Data Booklet), with HSE06 made to match r²SCAN on ZnMe2 gas instead; Ga 2p3/2 at 1116.4 eV from the Fermi level in gallium (as given by the X-Ray Data Booklet), with HSE06 made to match r²SCAN on GaMe3 gas instead; In 3d5/2 at 443.9 eV from the Fermi level in indium (as given by the X-Ray Data Booklet), with HSE06 made to match r²SCAN on InMe3 gas instead. ", "known_errors": "Our lab check was on OH, water and small molecules on oxides, half of them on TiO₂. r²SCAN missed 14 measured shifts between two lines of one element in one sample by 0.30 eV on average, or 11% of their mean size (HSE06 by 0.31 eV and PBEsol by 0.29 eV), and by 1.1 at most, and had the right sign in 14 of the 14 of 0.2 eV or more. It missed 4 distances between lines of unlike elements by 0.34 eV on average, or 0.16% (HSE06 by 0.26 eV and PBEsol by 0.53 eV), and by 0.5 at most. That met our own marks. It had no case like this one, with such a species on this sort of substrate, so these values' errors may be larger. The scale of Zn, Ga and In is set in a metallic crystal, and carries over to other materials less well. On such scales r²SCAN's binding energies of gases were off from measurements by -0.1 to +0.1 eV for Sn, -1.2 to -0.3 eV for Ti, -1.1 to -0.3 eV for Cr, +0.3 to +0.4 eV for Fe and +0.2 to +0.9 eV for Co (at most 0.3%), and no other element was tested. A distance between such a line and another element's has that error too, and shifts between like compounds should be surer. On the molecules by which we chose the PAW files, r²SCAN's shifts differed on average from those of all-electron PySCF, whose whole core relaxes, by 0.18 eV for Si (7%; 6 molecules; 0.11 eV in the final-state part alone), 0.03 eV for O (2%; 8 molecules; 0.05 eV in the final-state part alone), 0.05 eV for C (1%; 10 molecules; 0.03 eV in the final-state part alone), 0.14 eV for Zn (6%; 3 molecules; 0.29 eV in the final-state part alone), 0.04 eV for Ga (2%; 4 molecules; 0.29 eV in the final-state part alone) and 0.04 eV for In (2%; 3 molecules; 0.08 eV in the final-state part alone). In tests on a few insulators and semiconductors, a line moved by 0.03 eV on average and 0.16 at most with the holes twice as far apart, at the same coverage (21 holes, in PBEsol); by 0.03 eV on average and 0.10 at most with a thicker slab (9 holes, in PBEsol); by 0.01 eV on average and 0.08 at most with a finer k-mesh (15 holes, in PBEsol); by 0.03 eV on average and 0.13 at most with a cutoff of 600 eV and exact projectors (9 holes, in r²SCAN). Between our thin slabs of one compound, the distance of the substrate's own lines from each other varies by up to about 0.4 eV (0.7 in SrTiO₃). No shift of a surface species from a free molecule was checked against measurements, and such a one also has the error of the face's vacuum level. The lines are for this coverage, and include the field of the species in the other cells. In three PBEsol tests outside metals, a quarter of the coverage moved a line by 0.14 to 0.37 eV, or 14 to 27% of the species' change to the vacuum level. A line also depends on its structure: bonds 0.02 Å shorter moved one molecule's Hf 4f by 0.22 eV.", "substrate": {"about": "Its own lines are of a hole on one atom near the clean slab's middle, which is only 5 Å under its outermost atoms, moved by their initial-state shifts to the mean of that element's atoms there.", "binding_energy_eV": {"In 3d5/2": {"r²SCAN": 448.97, "HSE06": 449.05, "PBEsol": 448.82}, "Ga 2p3/2": {"r²SCAN": 1121.72, "HSE06": 1121.84, "PBEsol": 1121.49}, "Zn 2p3/2": {"r²SCAN": 1025.85, "HSE06": 1025.97, "PBEsol": 1025.75}, "O 1s": {"r²SCAN": 534.55, "HSE06": 534.54, "PBEsol": 534.64}}, "standard_deviation_of_those_atoms'_levels_in_r²SCAN_eV": {"In": 0.35, "Ga": 0.36, "Zn": 0.21, "O": 0.43}, "electronic_permittivity_in_the_slab's_middle_in_r²SCAN": 4.0, "change_of_the_vacuum_level_from_the_clean_face's_in_r²SCAN_eV": 0.42}, "lines": [{"line": "Si 2p3/2", "atom": "Si1", "which_is": "Si in C4H11O3Si, bonded to 3 O, and to O of the surface", "atoms_like_it_with_itself": 1, "bond_lengths_ang": {"O": [1.63, 1.63, 1.64], "surface O": [1.6]}, "height_over_the_clean_face's_outermost_heavy_atom_ang": 0.6, "binding_energy_eV": {"r²SCAN": 106.44, "HSE06": 106.49, "PBEsol": 106.24}, "shifts": [{"from": "free Si(OEt)4's Si bonded to 4 O", "eV": {"r²SCAN": -1.06, "HSE06": -1.06, "PBEsol": -1.12}, "initial-state_part_in_r²SCAN_eV": -0.23, "final-state_part_in_r²SCAN_eV": -0.83}], "in_r²SCAN": {"bader_charge_without_and_with_the_hole_e": [3.2, 3.43], "species'_gain_of_bader_electrons_with_the_hole": 0.27, "correction_for_the_hole's_images_already_included_eV": 2.98}}, {"line": "O 1s", "atom": "O2", "which_is": "O in C4H11O3Si, bonded to H and Si", "atoms_like_it_with_itself": 1, "bond_lengths_ang": {"H": [1.0], "Si": [1.63]}, "hydrogen_bonds": ["accepted from O, 1.76 Å from the H", "donated to O, 1.68 Å from the H"], "height_over_the_clean_face's_outermost_heavy_atom_ang": 0.6, "binding_energy_eV": {"r²SCAN": 536.35, "HSE06": 536.33, "PBEsol": 536.36}, "shifts": [{"from": "the substrate's own line", "eV": {"r²SCAN": 1.8, "HSE06": 1.8, "PBEsol": 1.71}, "initial-state_part_in_r²SCAN_eV": 0.01, "final-state_part_in_r²SCAN_eV": 1.79}, {"from": "free H2O's O bonded to 2 H", "eV": {"r²SCAN": -3.55, "HSE06": -3.57, "PBEsol": -3.54}, "initial-state_part_in_r²SCAN_eV": -0.83, "final-state_part_in_r²SCAN_eV": -2.72}], "in_r²SCAN": {"bader_charge_without_and_with_the_hole_e": [-1.51, null], "species'_gain_of_bader_electrons_with_the_hole": 0.18, "correction_for_the_hole's_images_already_included_eV": 2.94}}, {"line": "C 1s", "atom": "C3", "which_is": "C in C4H11O3Si, bonded to 2 H, O and C", "atoms_like_it_with_itself": 2, "bond_lengths_ang": {"H": [1.09, 1.1], "O": [1.43], "C": [1.52]}, "height_over_the_clean_face's_outermost_heavy_atom_ang": 1.5, "binding_energy_eV": {"r²SCAN": 290.9, "HSE06": 290.96, "PBEsol": 290.82}, "shifts": [{"from": "free Si(OEt)4's C bonded to 2 H, O and C", "eV": {"r²SCAN": -1.1, "HSE06": -1.08, "PBEsol": -1.17}, "initial-state_part_in_r²SCAN_eV": -0.25, "final-state_part_in_r²SCAN_eV": -0.85}], "in_r²SCAN": {"bader_charge_without_and_with_the_hole_e": [0.49, -0.55], "species'_gain_of_bader_electrons_with_the_hole": 0.09, "range_of_the_like_atoms'_initial-state_shifts_from_this_one_eV": [0.0, 0.2], "correction_for_the_hole's_images_already_included_eV": 3.12}}, {"line": "O 1s", "atom": "O4", "which_is": "O in C4H11O3Si, bonded to C and Si", "atoms_like_it_with_itself": 1, "bond_lengths_ang": {"C": [1.43], "Si": [1.63]}, "height_over_the_clean_face's_outermost_heavy_atom_ang": 1.7, "binding_energy_eV": {"r²SCAN": 536.42, "HSE06": 536.44, "PBEsol": 536.47}, "shifts": [{"from": "the substrate's own line", "eV": {"r²SCAN": 1.88, "HSE06": 1.9, "PBEsol": 1.83}, "initial-state_part_in_r²SCAN_eV": 0.03, "final-state_part_in_r²SCAN_eV": 1.85}, {"from": "free Si(OEt)4's O bonded to C and Si", "eV": {"r²SCAN": -1.14, "HSE06": -1.1, "PBEsol": -1.19}, "initial-state_part_in_r²SCAN_eV": -0.36, "final-state_part_in_r²SCAN_eV": -0.78}], "in_r²SCAN": {"bader_charge_without_and_with_the_hole_e": [-1.38, -0.77], "species'_gain_of_bader_electrons_with_the_hole": 0.12, "correction_for_the_hole's_images_already_included_eV": 3.1}}, {"line": "O 1s", "atom": "O5", "which_is": "O in C4H11O3Si, bonded to C and Si", "atoms_like_it_with_itself": 1, "bond_lengths_ang": {"C": [1.43], "Si": [1.64]}, "hydrogen_bonds": ["accepted from O, 1.98 Å from the H"], "height_over_the_clean_face's_outermost_heavy_atom_ang": 1.0, "binding_energy_eV": {"r²SCAN": 536.75, "HSE06": 536.75, "PBEsol": 536.82}, "shifts": [{"from": "the substrate's own line", "eV": {"r²SCAN": 2.21, "HSE06": 2.21, "PBEsol": 2.17}, "initial-state_part_in_r²SCAN_eV": 0.41, "final-state_part_in_r²SCAN_eV": 1.8}, {"from": "free Si(OEt)4's O bonded to C and Si", "eV": {"r²SCAN": -0.81, "HSE06": -0.8, "PBEsol": -0.85}, "initial-state_part_in_r²SCAN_eV": 0.02, "final-state_part_in_r²SCAN_eV": -0.83}], "in_r²SCAN": {"bader_charge_without_and_with_the_hole_e": [-1.39, -0.79], "species'_gain_of_bader_electrons_with_the_hole": 0.12, "correction_for_the_hole's_images_already_included_eV": 3.07}}, {"line": "C 1s", "atom": "C6", "which_is": "C in C4H11O3Si, bonded to 3 H and C", "atoms_like_it_with_itself": 2, "bond_lengths_ang": {"H": [1.09, 1.09, 1.09], "C": [1.52]}, "height_over_the_clean_face's_outermost_heavy_atom_ang": 0.8, "binding_energy_eV": {"r²SCAN": 289.15, "HSE06": 289.2, "PBEsol": 289.08}, "shifts": [{"from": "free Si(OEt)4's C bonded to 3 H and C", "eV": {"r²SCAN": -1.28, "HSE06": -1.24, "PBEsol": -1.37}, "initial-state_part_in_r²SCAN_eV": -0.29, "final-state_part_in_r²SCAN_eV": -0.99}], "in_r²SCAN": {"bader_charge_without_and_with_the_hole_e": [0.02, -1.12], "species'_gain_of_bader_electrons_with_the_hole": 0.07, "range_of_the_like_atoms'_initial-state_shifts_from_this_one_eV": [0.0, 0.3], "correction_for_the_hole's_images_already_included_eV": 3.02}}, {"line": "O 1s", "atom": "O7", "which_is": "surface O bonded to Ga, and to Si of the species", "atoms_like_it_with_itself": 1, "bond_lengths_ang": {"Ga": [1.79], "species Si": [1.6]}, "height_over_the_clean_face's_outermost_heavy_atom_ang": -0.9, "binding_energy_eV": {"r²SCAN": 535.37, "HSE06": 535.36, "PBEsol": 535.4}, "shifts": [{"from": "the substrate's own line", "eV": {"r²SCAN": 0.83, "HSE06": 0.82, "PBEsol": 0.76}, "initial-state_part_in_r²SCAN_eV": -0.35, "final-state_part_in_r²SCAN_eV": 1.18}], "in_r²SCAN": {"bader_charge_without_and_with_the_hole_e": [-1.49, -0.85], "correction_for_the_hole's_images_already_included_eV": 2.82}}, {"line": "Zn 2p3/2", "atom": "Zn8", "which_is": "surface Zn bonded to 4 O", "atoms_like_it_with_itself": 1, "bond_lengths_ang": {"O": [1.89, 1.94, 2.01, 2.05]}, "height_over_the_clean_face's_outermost_heavy_atom_ang": -2.6, "binding_energy_eV": {"r²SCAN": 1025.94, "HSE06": 1026.07, "PBEsol": 1025.84}, "shifts": [{"from": "the substrate's own line", "eV": {"r²SCAN": 0.09, "HSE06": 0.09, "PBEsol": 0.09}, "initial-state_part_in_r²SCAN_eV": -0.07, "final-state_part_in_r²SCAN_eV": 0.16}], "in_r²SCAN": {"bader_charge_without_and_with_the_hole_e": [1.3, 1.89], "correction_for_the_hole's_images_already_included_eV": 2.62}}, {"line": "O 1s", "atom": "O9", "which_is": "surface O bonded to H and In", "atoms_like_it_with_itself": 1, "bond_lengths_ang": {"H": [0.97], "In": [2.06]}, "hydrogen_bonds": ["donated to O, 2.13 Å from the H", "accepted from O, 1.68 Å from the H"], "height_over_the_clean_face's_outermost_heavy_atom_ang": 0.0, "binding_energy_eV": {"r²SCAN": 535.4, "HSE06": 535.39, "PBEsol": 535.43}, "shifts": [{"from": "the substrate's own line", "eV": {"r²SCAN": 0.86, "HSE06": 0.86, "PBEsol": 0.78}, "initial-state_part_in_r²SCAN_eV": -0.29, "final-state_part_in_r²SCAN_eV": 1.15}], "in_r²SCAN": {"bader_charge_without_and_with_the_hole_e": [-1.31, -0.81], "correction_for_the_hole's_images_already_included_eV": 2.82}}], "agreement_of_the_functionals": {"shifts_whose_sign_they_agree_on": 11, "shifts_whose_sign_they_disagree_on": 0, "other_shifts_within_0.1_eV_of_zero_in_one_or_more": 1, "their_mean_span": "0.07 eV, or 5% of the shifts' mean size"}, "clean_face's_top_atoms'_binding_energies_in_r²SCAN_eV": ["O bonded to H, Ga and In, 2.7 Å deep: 535.99", "O bonded to H, Ga and In, 0.3 Å deep: 537.20", "Zn bonded to 4 O, 1.8 Å deep: 1026.25", "O bonded to H and Ga, 0.0 Å deep: 536.09", "O bonded to H and Ga, 0.4 Å deep: 536.46", "O bonded to H and 2 Zn, 1.8 Å deep: 536.45", "O bonded to H, In and Zn, 0.5 Å deep: 535.83"], "structure": {"about": "In Å, with z along the outward normal. The atoms with lines are numbered, and the rest of the species and the slab's nearest atoms follow.", "cell_ang": [[10.829, 0.0, 0.0], [0.318, 10.751, 0.0], [0.0, 0.0, 25.0]], "atoms": ["Si1 0.00 0.00 0.00", "O2 -1.63 0.14 -0.03", "C3 0.69 2.41 0.89", "O4 0.69 0.99 1.09", "O5 0.31 -1.55 0.44", "C6 1.98 2.88 0.24", "O7 0.60 0.26 -1.46", "Zn8 -3.23 0.65 -3.20", "O9 -3.15 2.24 -0.63", "H 2.09 2.44 -0.75", "H 2.84 2.59 0.86", "H 1.98 3.97 0.14", "H -0.17 2.71 0.27", "H 0.56 2.87 1.87", "C -1.21 -3.43 0.39", "C -0.56 -2.36 1.24", "H -0.42 -4.04 -0.08", "H -1.84 -4.08 1.00", "H -1.83 -2.98 -0.39", "H -1.32 -1.73 1.71", "H 0.05 -2.81 2.03", "H -2.10 1.00 -0.19", "H -4.03 1.87 -0.46", "H -2.02 -0.67 -1.55", "Ga 1.91 -0.26 -2.57", "O -3.17 2.51 -3.55", "O -2.31 -0.89 -2.46", "H 1.58 -2.95 -0.14", "O -5.15 0.06 -3.30", "O -1.99 0.60 -4.83", "In -3.17 3.82 -1.96", "H -1.01 5.26 -1.28", "O 2.11 -3.71 -0.42", "H 4.49 0.67 0.00", "O 2.78 1.23 -3.21", "O 0.95 -1.10 -3.92", "Zn -0.96 -0.94 -3.91", "O -1.07 4.47 -1.83", "H -3.29 -2.22 -2.92", "O 1.86 4.18 -3.12", "Zn 4.49 1.56 -2.39", "H -4.17 5.67 -0.09", "O 5.07 0.66 -0.76", "Ga -1.84 2.44 -5.26", "O -3.75 5.58 -0.95", "Ga -5.67 -0.18 -5.05"]}, "run_times": ["the ground state of a slab in VASP, in PBEsol and then r²SCAN and then HSE06, with its answer to a field (123 atoms): 2,027 s on 16 vCPUs (AMD EPYC).", "a core hole of a slab in VASP, in PBEsol and then r²SCAN and then HSE06, 9 runs (123 atoms): 905 to 1,531 s each on 16 vCPUs (AMD EPYC, Intel Xeon)."]}